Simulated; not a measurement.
{"material": "amorphous Al₅₀Si₃₄B₁₆ oxide", "nominal_atomic_percent": {"Al": 18.73, "B": 5.99, "O": 62.55, "Si": 12.73}, "how_its_cells_were_made": "The learned potential PET-MAD-S 1.6 cooled 6 melts of about 100 atoms (starting temperature 3700 to 4400 K) at 100 to 120 K/ps, with its pressure corrected to DFT's, to 45% of their starting temperature, and then to 300 K in a few ps. VASP, in r²SCAN+rVV10 without spin, then relaxed each glass's atoms and volume at 0 K. Springs kept the hot anions from pairing. So fast a quench leaves more disorder than a real glass has, and the composition may really crystallise or unmix.", "cell": "Number 4 of 6. One cell's values scatter about the glass's.", "atoms_in_the_cell": {"Al": 18, "B": 6, "O": 62, "Si": 13}, "structure": {"method": "A learned potential's quench, last relaxed in r²SCAN+rVV10 by our DFT code.", "cubic_cell_side_angstrom": 10.75, "positions_angstrom": {"Al": [[5.19, 7.53, 6.85], [5.45, 0.42, 1.77], [2.66, 7.35, 2.17], [9.28, 2.71, 3.97], [6.47, 4.55, 7.56], [6.21, 9.63, 4.69], [5.8, 9.86, 9.53], [0.48, 0.39, 4.14], [3.05, 2.78, 4.65], [10.29, 10.13, 8.97], [2.56, 6.21, 9.32], [7.75, 1.64, 8.27], [8.81, 7.63, 3.49], [2.47, 5.83, 6.12], [3.77, 8.2, 5.09], [1.78, 1.24, 7.81], [2.69, 9.38, 8.18], [8.26, 0.15, 0.24]], "B": [[6.31, 10.31, 7.26], [7.85, 8.24, 10.21], [0.65, 2.67, 1.95], [9.52, 6.0, 7.66], [4.04, 4.49, 2.64], [0.39, 7.55, 8.49]], "O": [[0.44, 1.89, 6.96], [8.45, 5.5, 8.41], [8.76, 4.29, 10.7], [5.64, 8.11, 5.24], [9.36, 6.21, 6.36], [1.99, 5.0, 10.39], [0.85, 9.66, 5.12], [2.71, 2.6, 8.3], [10.71, 6.24, 8.35], [6.13, 9.93, 2.9], [5.9, 6.37, 8.01], [5.55, 1.8, 2.77], [10.5, 7.67, 3.72], [5.95, 9.07, 7.79], [9.55, 4.08, 4.95], [1.01, 1.75, 1.01], [3.27, 5.54, 2.01], [8.21, 8.33, 1.93], [0.88, 4.01, 1.82], [8.33, 0.28, 1.98], [0.35, 10.43, 2.55], [5.4, 4.46, 2.61], [6.63, 5.57, 10.31], [6.56, 3.05, 0.8], [1.27, 10.51, 8.64], [1.74, 7.75, 8.84], [8.04, 9.23, 4.22], [3.66, 8.39, 1.25], [4.88, 3.91, 7.49], [3.84, 0.27, 1.23], [0.0, 2.25, 3.09], [6.41, 0.46, 8.35], [8.45, 2.41, 6.88], [2.7, 5.32, 7.83], [10.27, 8.53, 8.35], [7.82, 3.1, 3.13], [9.72, 1.12, 4.99], [9.27, 0.36, 7.85], [7.01, 3.31, 8.85], [10.12, 10.72, 10.7], [2.62, 3.99, 5.9], [6.41, 8.09, 10.12], [3.98, 6.46, 5.6], [8.12, 6.18, 4.03], [2.45, 7.96, 3.82], [7.15, 4.78, 6.02], [3.92, 9.69, 9.64], [8.28, 1.69, 10.05], [2.95, 0.13, 6.97], [1.25, 7.02, 5.83], [8.68, 7.17, 10.38], [3.26, 3.55, 3.17], [4.27, 1.84, 5.46], [1.69, 9.9, 0.38], [6.53, 10.69, 6.02], [8.23, 9.48, 9.86], [2.1, 1.18, 4.59], [6.35, 10.71, 0.27], [4.13, 6.7, 9.89], [1.21, 6.71, 1.48], [4.1, 9.97, 4.71], [3.58, 8.4, 6.99]], "Si": [[5.66, 6.66, 9.63], [8.25, 5.66, 10.02], [8.5, 5.26, 5.28], [0.6, 0.14, 1.05], [0.92, 8.11, 4.67], [3.31, 3.8, 7.46], [1.72, 5.21, 1.18], [3.28, 9.74, 0.48], [6.38, 3.12, 2.45], [7.76, 9.69, 2.66], [9.7, 1.44, 6.62], [7.61, 3.15, 10.38], [3.41, 0.48, 5.44]]}}, "density": {"method": "The volume that VASP's r²SCAN+rVV10 gave after the learned potential's quench.", "known_error": "It was 4% from the measured density (root mean square) in 45 oxide glasses and dense films.", "g_per_cm3": 2.55}, "thermal_conductivity": {"method": "Calculated by the harmonic theory of Allen and Feldman, in r²SCAN+rVV10 without spin, by our plane-wave PAW DFT code. That relaxed the cell's atoms again at its volume, to 0.003 eV/Å, and found its force constants by perturbation theory, at 500 eV and Γ. They were interpolated to 4×4×4 wavevectors, with the long-ranged forces of the Born charges. A mode's diffusivity sums its couplings to the others by the heat flux, and we gave that sum's delta function a Gaussian's standard deviation of 1.6 meV, which is four spacings of the lower half of the modes. The modes have Bose–Einstein statistics, and the structure is frozen at every temperature. Anharmonicity, the long free paths of sound waves, any electrons' heat and a film's interfaces are left out.", "known_error": "It usually reads low, and it failed its check on films. For about 55 bulk oxide glasses at room temperature, it gave a median 0.8 of the measured value, and 0.65 to 1.1 for eight in ten. About a quarter of those were measured as diffusivities, which we multiplied by our own heat capacities. For 19 oxide and nitride films the median was 0.8 too, but that range was 0.5 to 1.6, and it predicted the changes between one laboratory's films no better than assuming none. In–Zn and In–Ga–Zn oxides read 0.45 to 0.75, and no oxide of Hf or Zr could be checked. Other temperatures are nearly unchecked, and the cold values can be much lower still, as Si₃N₄'s was at 100 K.", "at_300_k_w_per_m_k": 0.897, "along_x_y_and_z_at_300_k_w_per_m_k": [0.855, 1.03, 0.807], "by_temperature_w_per_m_k": {"100 K": 0.412, "150 K": 0.593, "200 K": 0.725, "250 K": 0.823, "300 K": 0.897, "400 K": 0.996, "500 K": 1.06, "600 K": 1.1}}, "dielectric_response": {"method": "Perturbation theory in r²SCAN+rVV10 by our DFT code, on a shifted 2×2×2 mesh, with the ions' part from the harmonic modes at Γ. One soft mode can dominate that part in a cell.", "known_error": "These weren't themselves checked against measurements. In 356 oxide cells both constants were a median 2% above those of a method in VASP, whose static constant erred by about 25% against measured oxides. That one was 1.6 to 1.8 times too high for five of nine films with much La or Zr, and only 0.4 to 0.6 of the four highest measured constants, those of Nb₂O₅, SrTa₂O₆, LaLuO₃ and a bismuth borate.", "electronic_dielectric_constant": 2.42, "static_dielectric_constant": 5.88, "mean_born_charges_e": {"Al": 2.73, "B": 2.17, "O": -1.64, "Si": 3.05}}, "run_times": ["r²SCAN+rVV10 relaxation, perturbation theory with a field and Allen–Feldman sums in our DFT code (99 atoms): 362 s on 16 vCPUs (AMD EPYC)."]}